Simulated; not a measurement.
{"formula": "CuGa(SO4)2", "space_group": "C2/m", "property": "spin–orbit splittings at the band edges", "method": {"name": "r²SCAN with spin–orbit coupling", "program": "dft", "known_error": "In our tests on 11 semiconductors with no atom heavier than tellurium, r²SCAN's split-off energies were typically 5% under the measured ones (in Carrier and Wei, arXiv:cond-mat/0403409), while its gaps are usually too narrow, and its spin splittings have had only one test against measurement (Sakano et al., arXiv:1205.3005)."}, "notes": ["The bands, and so the gap, were made self-consistent with spin–orbit coupling, with no atom moved.", "The crystal has an inversion, which with time reversal keeps every level twofold, so no band's spins are split.", "Coordinates of k are in the reciprocal axes of the conventional cell.", "The remaining notes are on the crystal's structure and ground state.", "r²SCAN binds monovalent Cu in oxides too weakly against divalent Cu and the metal, by about 0.1 eV for each Cu atom in our test against measurement. So it makes Cu₂O unstable against CuO and Cu, though the real one is stable.", "r²SCAN puts Cu's and Ag's filled d levels too high, so such a compound's gap is typically 0.8 to 1.5 eV too narrow, and can close."], "structure": {"cell": {"a": 8.051, "b": 5.131, "c": 7.43, "beta": 99.29}, "sites": [["Cu", "2a", 0, 0, 0], ["Ga", "2c", 0, 0, 0.5], ["S", "4i", 0.3256, 0, 0.2922], ["O", "4i", 0.2254, 0, 0.1109], ["O", "4i", 0.226, 0, 0.4422], ["O", "8j", 0.064, 0.2655, 0.6899]], "relaxed_in": "r²SCAN", "starting_structure": "a calculated one, made by putting other elements into a structure from the Materials Project or the Crystallography Open Database and relaxing it with the learned potential PET-OMat"}, "values": {"r²SCAN_gap_without_the_coupling_eV": 2.16, "r²SCAN_gap_with_the_coupling_eV": 2.13, "valence_top_at": "near k = (0, 0.56, 0.5)", "conduction_bottom_at": "Γ", "valence_spin_splitting_meV": 0, "valence_spin_splitting_coefficient_α_eV_Å": 0, "conduction_spin_splitting_meV": 0, "conduction_spin_splitting_coefficient_α_eV_Å": 0}, "ground_state": {"method": "r²SCAN", "program": "dft", "energy_above_hull_meV_per_atom": 41, "magnetic_order": "none"}, "notes_on_the_results": {"notes": ["Without the coupling, neither edge is a threefold level that lies clear of the other bands, so no split-off energy is given."]}, "run_times": {"this_property": ["r²SCAN+SOC single point with band energies (12 atoms, 64 k-points, with a search for the band edges over many further k-points): 13 s on 16 vCPUs (AMD EPYC)."]}}